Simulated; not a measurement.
{"formula": "Rb2LaOsO6", "space_group": "Fm-3m", "property": "magnetic ordering temperature, exchange couplings and magnons", "method": {"name": "r²SCAN linear response, with a classical Monte Carlo", "program": "The DFT code and UppASD 6.0.2"}, "notes": ["These values belong to the calculated collinear order, which may well not be the real one, and another order would have others.", "The spins are turned slightly, with all the electrons free to relax, and the energy is mapped on E = −Σ J e·e over pairs of unit vectors, so a positive J favours parallel spins.", "The model leaves out anisotropy, which can hold a collinear order against a small gain.", "The Curie–Weiss temperature is much rougher than an ordering temperature, and can have the wrong sign where couplings compete.", "A coupling's neighbours are the number of such pairs that an atom of its first site has, on average.", "The values leave out spin–orbit coupling.", "The remaining notes are on the crystal's structure and ground state.", "Without a U, r²SCAN can turn an insulating oxide or halide with moments into a metal.", "The magnetic orders were compared without spin–orbit coupling, which is strong on Os, and can change which is lowest.", "r²SCAN can give a metal moments that are too large, or that the real one lacks, and can choose the wrong order."], "caution": "Some of these results are doubtful; see the notes after them.", "values": {"curie_temperature_K": null, "mean_field_temperature_K": null, "curie_weiss_temperature_K": 84, "model_keeps_the_order": false, "magnon_bandwidth_meV": null, "mean_spins_with_what_they_induce_μB": {"Os": 0.93}, "chief_couplings": [{"pair": "Os–Os", "distance_Å": 6.06, "neighbours": 12, "J_meV": 4.19}, {"pair": "Os–Os", "distance_Å": 8.57, "neighbours": 6, "J_meV": -2.87}, {"pair": "Os–Os", "distance_Å": 10.5, "neighbours": 24, "J_meV": -0.19}, {"pair": "Os–Os", "distance_Å": 12.12, "neighbours": 12, "J_meV": -0.55}, {"pair": "Os–Os", "distance_Å": 13.55, "neighbours": 24, "J_meV": -0.24}, {"pair": "Os–Os", "distance_Å": 17.14, "neighbours": 6, "J_meV": 0.41}]}, "structure": {"cell": {"a": 8.572}, "sites": [["Rb", "8c", 0.25, 0.25, 0.25], ["La", "4a", 0, 0, 0], ["Os", "4b", 0.5, 0.5, 0.5], ["O", "24e", 0.2803, 0, 0]], "relaxed_in": "r²SCAN", "starting_structure": "a calculated one from the Alexandria database"}, "ground_state": {"method": "r²SCAN", "program": "dft", "energy_above_hull_meV_per_atom": 11, "magnetic_order": "ferromagnetic", "kind_of_order_is_decided_in_this_method": false}, "notes_on_the_results": {"notes": ["An oxide or a halide without a gap is often a false metal, whose couplings can be far from the real crystal's.", "In this calculation it is a metal.", "All of one atom's couplings add up to: Os +21.6 meV. The model fades them out between 12 and 24 Å, and each sum is of the faded ones, though the chief couplings are given whole.", "Cooled in UppASD, the model ends in another collinear order, 2.4 meV per spin below this order. That gain is 17.8% of the cooled state's energy. In that state the Os–Os pairs at 6.06 Å that are parallel in this order have a mean cosine of +0.50, and the Os–Os pairs at 8.57 Å that are parallel in this order have a mean cosine of 0.00.", "In a classical Monte Carlo (UppASD) the cooled state orders at 44 K, against 102 K in mean field. Since that state isn't the collinear order that was calculated, neither of its temperatures is given as a value. Couplings from small turns may not hold so far from the calculated order, so they suggest only that turning some spins would lower it. Moments this small change their size as they turn, which the model leaves out, so the temperatures may be wrong by a factor of two or more.", "The response is on a k-mesh of 512 points, with a smearing of 0.1 eV.", "A metal's distant couplings converge slowly. In our test on 142 metals of up to 16 atoms, by the force theorem, a k-mesh 1.5 times as fine, with the couplings faded out by 36 Å, changed the mean-field temperature by a median 1%. It changed those stiffnesses and magnon speeds that we would give as values by a median 3%, and one in ten by over 14%, and it reversed the order's stability against small turns in 9 of the metals.", "The remaining notes are on the crystal's structure and ground state.", "The magnetic order is undecided, since the lowest states are too close to rank with confidence."]}, "run_times": {"this_property": ["r²SCAN single point with exchange couplings (10 atoms, 8×8×8 k-mesh, spin-polarised): 3.6 min on 4 vCPUs (Intel Xeon).", "UppASD, classical Heisenberg Monte Carlo temperature scan with the model's ground state (1 spin and 184 couplings per cell, supercells of some thousands of spins): 3.7 min on 2 vCPUs (AMD EPYC).", "Together these used 22 vCPU-minutes."]}}